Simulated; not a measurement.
{"formula": "SrIrGaAl3", "space_group": "Pmma", "property": "plasma frequency and Fermi velocity", "method": {"name": "r²SCAN", "program": "The DFT code and BoltzTraP2 26.3.1", "known_error": "In our tests on 28 metals, its plasma frequencies missed the measured ones by 13% in the median and were mostly too high, most of all in the magnets Fe and FeSn, at 1.7 and 2.6 times the measured."}, "notes": ["BoltzTraP2 interpolated the bands from 1008 irreducible k-points. The sums over the Fermi surface are at 300 K, without spin–orbit coupling. The plasma frequency is Drude's, unscreened. All electrons are taken to have one mean free path λ, which isn't calculated. Correlations that make electrons heavier are left out."], "structure": {"cell": {"a": 7.839, "b": 4.126, "c": 7.313}, "sites": [["Sr", "2e", 0.25, 0, 0.3897], ["Ir", "2e", 0.25, 0, 0.8167], ["Ga", "2f", 0.25, 0.5, 0.0634], ["Al", "2a", 0, 0, 0], ["Al", "4j", 0.0728, 0.5, 0.7201]], "relaxed_in": "r²SCAN", "starting_structure": "a calculated one from the Open Quantum Materials Database"}, "values": {"plasma_frequency_eV": 3.95, "rms_fermi_velocity_1e5_m_per_s": 6.41, "resistivity_times_mean_free_path_1e-16_ohm_m2": 21.4, "lowest_plasma_frequency_eV": 3.08, "highest_plasma_frequency_eV": 4.51, "resistivity_times_mean_free_path_along_best_axis_1e-16_ohm_m2": 17.1, "resistivity_times_mean_free_path_along_worst_axis_1e-16_ohm_m2": 32.3}, "ground_state": {"method": "r²SCAN", "program": "dft", "energy_above_hull_meV_per_atom": 86, "magnetic_order": "none"}, "notes_on_the_results": {"notes": ["The plasma frequency is 4.51 eV along b, 4.11 along a and 3.08 along c, with a root mean square of 3.95. On their own k-mesh, these sums have 0.29 states per eV and atom at the Fermi level.", "The resistivity times λ is 17.1 × 10⁻¹⁶ Ω m² along b, 19.7 along a and 32.3 along c, with a harmonic mean of 21.4."]}, "run_times": {"this_property": ["r²SCAN single point with band energies, 7 runs (12 atoms, 192 k-points): from 8 s (bands at 69 k-points) to 39 s (bands at 1,008 k-points) on 16 vCPUs (Intel Xeon), summing to 2.2 min.", "BoltzTraP2, band interpolation and Boltzmann transport, 4 runs (12 atoms, 4 bands): from 5 s (69 irreducible k-points) to 10 s (1,008 irreducible k-points) on 4 vCPUs (AMD EPYC), summing to 30 s.", "Together these used 37 vCPU-minutes."]}}